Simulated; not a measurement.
{"formula": "Rb2Li2PuO4", "space_group": "C2/m", "property": "effective masses", "method": {"name": "r²SCAN without spin–orbit coupling or phonons, as the bare bands' conductivity masses, averaged over each edge's carriers at 300 K", "program": "The DFT code and BoltzTraP2 26.3.1"}, "notes": ["A carrier's mass is the harmonic mean over directions.", "The distance to the next band is the least at one k-point, among the states within 0.1 eV of the edge.", "The masses are averaged over magnetic domains.", "The moments are held in their order, which a real crystal may have lost at 300 K. Another order, even of nearly the same energy, can halve or double a heavy mass.", "Values are capped at 50 mₑ. A heavier mass is only rough, and the interpolation's noise can make it far too light.", "In reality an actinide's 5f bands are much changed by spin–orbit coupling and by correlation, which are left out, so the figures for any edge that is made of them are only a rough guide.", "The remaining notes are on the crystal's structure and ground state.", "A partly filled 5f shell has several states in r²SCAN, and a calculation can end in one that is up to 0.1 eV per atom above the lowest, with another gap and another ranking of the magnetic orders.", "r²SCAN puts the filled 5f levels of plutonium too high and the empty ones too low, so the real gap may be much wider than r²SCAN's, as it was by 1.5 to 2 eV in our tests of three dioxides.", "With spin–orbit coupling a gap in r²SCAN is usually too narrow, so it needn't be nearer the real one than the gap without.", "r²SCAN can choose the wrong magnetic order, or give one to a crystal that really has none."], "caution": "Some of these results are doubtful; see the notes after them.", "structure": {"cell": {"a": 12.486, "b": 3.518, "c": 6.595, "beta": 110.37}, "sites": [["Rb", "4i", 0.1416, 0, 0.5686], ["Li", "4i", 0.3176, 0, 0.0183], ["Pu", "2a", 0, 0, 0], ["O", "4i", 0.1888, 0, 0.1249], ["O", "4i", 0.4803, 0, 0.2059]], "relaxed_in": "r²SCAN", "starting_structure": "a calculated one from the Alexandria database"}, "values": {"electron_mass_mₑ": 28, "electron_masses_by_direction_mₑ": {"along b": 17, "at 8° from the normal to the bc plane": 31, "at 8° from c": "over 50"}, "electron_density_of_states_mass_mₑ": 19, "effective_density_of_conduction_states_at_300_K_per_cm3": 2e+21, "distance_to_the_next_conduction_band_of_its_spin_eV": 0.0, "hole_mass_mₑ": 27, "hole_masses_by_direction_mₑ": {"at 6° from a": 11, "along b": "over 50", "at 6° from the normal to the ab plane": "over 50"}, "hole_density_of_states_mass_mₑ": 20, "effective_density_of_valence_states_at_300_K_per_cm3": 2.2e+21, "distance_to_the_next_valence_band_of_its_spin_eV": 0.02}, "ground_state": {"method": "r²SCAN", "program": "dft", "energy_above_hull_meV_per_atom": 0, "magnetic_order": "antiferromagnetic"}, "notes_on_the_results": {"notes": ["Electrons: 16.6 mₑ along b, 30.8 at 8° from the normal to the bc plane and 74 at 8° from c, with a harmonic mean of 28.2. Their density-of-states mass, with all bands and valleys, is 18.7 mₑ. At the edge's own wavevector, the next band of its spin lies 0.05 eV higher. Among the states within 0.1 eV of the edge, that vertical distance falls to zero.", "Holes: 11.2 mₑ at 6° from a, 79 along b and 88 at 6° from the normal to the ab plane, with a harmonic mean of 26.6. Their density-of-states mass, with all bands and valleys, is 19.5 mₑ. At the edge's own wavevector, the next band of its spin lies 0.23 eV lower. Among the states within 0.1 eV of the edge, that vertical distance falls to about 0.02 eV.", "The gap of these bands, 1.53 eV, is well under HSE06's, 3.49, so their edges may be other states than the real ones, or have other shapes.", "The magnetic cell is twice as large as the crystal's primitive cell. That folds the bands, so the next band can be the same one, brought from another wavevector.", "The remaining notes are on the crystal's structure and ground state.", "The ground state's moments on plutonium are the spins alone, without the orbital moments that spin–orbit coupling brings. The real moments on plutonium, and their order, may be quite different, or they may vanish."], "on_the_method": {"known_error": "We have no test on magnets or on bands as narrow as its electrons' and holes', whose masses depend strongly on the functional, and whose real carriers often hop as small polarons."}}, "run_times": {"this_property": ["r²SCAN single point with band energies, 5 runs (18 atoms, 144 k-points, spin-polarised): from 42 s (bands at 106 k-points) to 2.5 min (bands at 320 k-points) on 16 vCPUs, summing to 7.2 min.", "BoltzTraP2, band interpolation and Boltzmann transport (18 atoms, 14 bands, 226 irreducible k-points): 8 s on 4 vCPUs (Intel Xeon).", "Together these used 1.9 vCPU-hours."]}}